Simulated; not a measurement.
{"formula": "Nd2ZrSe5", "space_group": "Pnma", "property": "band gap under pressure", "method": {"name": "r²SCAN, from cells of slightly less and more volume with the shape and atoms relaxed, at 0 K", "program": "our DFT code", "known_error": "In our tests of r²SCAN on nine mostly stiff crystals without moments, the gap's dE/d ln V was on average 1.0 eV from the measured one and its dE/dP 7 meV per GPa, though a soft crystal's error per GPa can be many times that; none of those tests used our PAW files with 4f in the core."}, "notes": ["With 4f held in the core, the band edges are those of the other electrons, and the real crystal may have a 4f level between them.", "The remaining notes are on the crystal's structure and ground state.", "Nd is calculated as trivalent, with its 4f electrons held in the core, so their moment and levels are left out. Its PAW file is pslibrary's, regenerated with an added f projector that was set by agreement with VASP."], "structure": {"cell": {"a": 12.259, "b": 8.311, "c": 7.743}, "sites": [["Nd", "8d", 0.1777, 0.0028, 0.0303], ["Zr", "4c", 0.4931, 0.25, 0.0775], ["Se", "4c", 0.2066, 0.25, 0.3176], ["Se", "4c", 0.3183, 0.25, 0.8382], ["Se", "4c", 0.4957, 0.25, 0.4455], ["Se", "8d", 0.0882, 0.0367, 0.6633]], "relaxed_in": "r²SCAN", "starting_structure": "a calculated one from the Materials Project"}, "values": {"gap_slope_with_pressure_meV_per_GPa": -19.0, "gap_slope_with_log_volume_eV": 1.35, "least_direct_gap_slope_with_log_volume_eV": 1.35, "hydrostatic_bulk_modulus_GPa": 70.8}, "ground_state": {"method": "r²SCAN", "program": "our DFT code", "energy_above_hull_meV_per_atom": 0, "band_gap_eV": 1.05, "magnetic_order_without_4f_moments": "none"}, "notes_on_the_results": {"notes": ["With 2% less and more volume (steps of 0.02 in ln V), and the shape and atoms relaxed, the pressure changes by +1.47 and −1.36 GPa, which is a bulk modulus of 70.8 GPa. Each 1% of volume changes a by 0.47%, b by 0.18% and c by 0.36%.", "The r²SCAN gap changes by −28 meV when squeezed and by +26 meV when stretched, so dE/d ln V is 1.35 eV and dE/dP is −19.0 meV per GPa.", "The gap stays direct, so the least direct gap has nearly the same slope.", "The remaining notes are on the crystal's structure and ground state.", "At its size, the gap in r²SCAN is typically 20 to 40% too narrow, by our tests, and can be under half the real one."]}, "run_times": {"this_property": ["Our DFT code, r²SCAN relaxation in a fixed cell, 6 runs (32 atoms, 75 k-points): from 54 s (4 steps) to 2.4 min (5 steps) on 16 vCPUs (Intel Xeon), summing to 8.8 min.", "Our DFT code, r²SCAN single point with band energies, 3 runs (32 atoms, 18 k-points, bands at 19 k-points): 15 to 23 s each on 16 vCPUs (Intel Xeon), summing to 53 s.", "Together these used 2.6 vCPU-hours."]}}